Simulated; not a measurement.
{"formula": "Na3NdSc2Te6", "space_group": "C2/m", "property": "point defect", "of": {"defect": "Te vacancy", "site": ["Te", "8j", 0.2468, 0.1761, 0.2702]}, "method": {"name": "HSE06 supercell at one k-point, with the atoms held where r²SCAN+rVV10 left them after a search in PBEsol, and corrected for its size", "program": "VASP 6.6.1, with our DFT code for the band gap and the permittivities, and pydefect 0.10.1 for the correction", "known_error": "Seven anion vacancies' levels were 0.5 eV from measured ones on average."}, "notes": ["Charges from +2 to 0 were calculated, in a supercell of 48 atoms whose images lie 11.7 Å apart. There, at one mean-value k-point, away from Γ, VASP relaxed seven defect structures with PBEsol, and then, with r²SCAN+rVV10, the best at each charge that the defect held. A relaxation stops, often at its first step in the second functional, once it is predicted to gain under 4 meV more in the first or 8 meV in the second, and that gain is counted. One that runs out of steps may have up to 50 meV left. The size correction (after Kumagai and Oba) uses a static permittivity of 10.4 to 19.8 by axis. Of two sites it is on the one that is lowest at a charge of +2, by 0.09 eV in PBEsol. Its other charges were started only there, and on another site its levels may differ.", "A shallow level's depth isn't the hybrid's own, since the model takes its mass and permittivity from the study in r²SCAN.", "The remaining notes are on the crystal's structure and ground state.", "Nd is calculated as trivalent, with its 4f electrons held in the core, so their moment and levels are left out. Its PAW file is pslibrary's, regenerated with an added f projector that was set by agreement with VASP.", "Without spin–orbit coupling, a narrow gap in r²SCAN+rVV10 of a compound of Sb, Te, Hg or Tl can be too wide as well as too narrow.", "With spin–orbit coupling a gap in r²SCAN+rVV10 is usually too narrow, so it needn't be nearer the real one than the gap without.", "The ground state's values with spin–orbit coupling are our DFT code's without it, plus the changes that VASP finds in r²SCAN, since our DFT code can't add it with our PAW files that hold 4f electrons in the core."], "caution": "Some of these results are doubtful; see the notes after them.", "values": {"host_band_gap_eV": 1.52, "stable_charges": [2, 1, 0], "further_charges_may_be_stable": true, "transition_levels": [{"charges": "+2/+1", "above_valence_band_eV": 1.4, "below_conduction_band_eV": 0.12, "kind": "shallow donor"}, {"charges": "+1/0", "above_valence_band_eV": 1.49, "below_conduction_band_eV": 0.03, "kind": "shallow donor"}]}, "structure": {"cell": {"a": 7.481, "b": 12.965, "c": 7.824, "beta": 108.7}, "sites": [["Na", "2a", 0, 0, 0], ["Na", "4g", 0, 0.3402, 0], ["Nd", "2d", 0, 0.5, 0.5], ["Sc", "4h", 0, 0.1679, 0.5], ["Te", "4i", 0.2237, 0, 0.7283], ["Te", "8j", 0.2468, 0.1761, 0.2702]], "relaxed_in": "r²SCAN+rVV10", "starting_structure": "a calculated one from the Alexandria database"}, "ground_state": {"method": "r²SCAN+rVV10", "program": "our DFT code", "energy_above_hull_meV_per_atom": 12, "magnetic_order_without_4f_moments": "none"}, "notes_on_the_results": {"notes": ["VASP then ran HSE06 on two of the defect's structures and on the perfect cell, with the atoms held. Those are the states that were stable in r²SCAN or might become so, and the hybrid hasn't tested any other charge. The valence-band top is the perfect cell's highest level, moved by r²SCAN's step from its k-point to the true top, and the gap of 1.5 eV is HSE06's by our DFT code. These values leave out spin–orbit coupling, which narrows the ground state's gap by 0.28 eV. The 4f electrons of Nd are held in the core, so any band edge, level or trapping that they would bring is left out.", "As the Fermi level rises through the gap, the defect's charge goes from +2 to +1, then 0. (+2/+1) is shallow: no deeper state of its electron was found, and a hydrogen-like model with a calculated band mass of 0.55 free-electron masses binds it by roughly 0.12 eV. (+1/0) is shallow: no deeper state of its electron was found, and a hydrogen-like model with a calculated band mass of 0.55 free-electron masses binds it by roughly 0.03 eV. No negative state was found to be stable in the gap.", "Counting from the valence-band top, the study from r²SCAN+rVV10's energies, in the same gap, has (+2/+1) shallow, about 0.12 eV from the conduction-band bottom by a hydrogen-like model; (+1/0) shallow, about 0.03 eV from the conduction-band bottom by a hydrogen-like model.", "At a charge of +2, its 2 nearest Sc (at first 2.96 Å away) move about 0.4 Å outwards, its nearest Nd (at first 3.14 Å away) moves about 0.25 Å outwards, and its 3 nearest Na (at first 3.15 to 3.27 Å away) move about 0.2 Å outwards.", "In HSE06 some of the charge is in a band at a charge of +1, so that state is left out.", "No run was made at a negative charge, since the search stops where PBEsol shows no level of the defect's own for more electrons, so such a state isn't ruled out.", "These further numbers aren't settled. A state at a charge of +1 isn't counted, since some of the charge is in a band. If it is counted, then by HSE06's own states, at +2 and +1, (+2/+1) lies 0.22 eV below the conduction-band bottom. The energy of so spread an electron depends on the cell. At its one k-point, the perfect crystal's lowest empty level lies 0.11 eV above the conduction-band bottom, and the electron gains up to 0.09 eV by exchange with itself.", "The remaining notes are on the crystal's structure and ground state.", "The ground state's band edges weren't searched for again with spin–orbit coupling, so its gap with that may be too wide."]}, "run_times": {"this_property": ["Our DFT code, r²SCAN single point, 2 runs (12 atoms): 13 s (3×3×3 k-mesh) and 31 s (108 k-points) on 4 vCPUs (Intel Xeon).", "Our DFT code, r²SCAN single point with band energies (12 atoms, 3×3×3 k-mesh, bands at 69 k-points): 12 s on 16 vCPUs (Intel Xeon).", "Our DFT code, r²SCAN single point with band energies, 3 runs (12 atoms): from 18 s (3×3×3 k-mesh, bands at 15 k-points) to 25 s (3×3×3 k-mesh, bands at 32 k-points) on 4 vCPUs (Intel Xeon), summing to 62 s.", "Our DFT code, HSE06 single point with band energies (12 atoms, 45 k-points, bands at 4 k-points): 3.9 min on 16 vCPUs (Intel Xeon).", "Our DFT code, r²SCAN DFPT Γ-point phonons, permittivity and Born charges with their ground state (12 atoms, 45 k-points, 96-point k-mesh for the field's response in a reduced basis): 13 min on 16 vCPUs (AMD EPYC).", "Our DFT code, r²SCAN DFPT permittivity and Born charges with their ground state (12 atoms, 180 k-points, 640-point k-mesh for the field's response in a reduced basis): 23 min on 16 vCPUs (Intel Xeon).", "pydefect, finite-size charge corrections, 7 runs: 2 to 3 s each on 4 vCPUs, summing to 18 s.", "Its runs, timed or not, include those on the perfect crystal, and the semilocal search for the defect's structures."]}}